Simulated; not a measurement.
{"formula": "Sc8CAs3S3", "space_group": "R-3m", "property": "electric field gradients and quadrupole couplings", "method": {"name": "r²SCAN", "program": "dft", "known_error": "In our tests on 74 crystals, 83 quadrupole couplings of various elements lay typically 10% from the measured ones, and within 25% four times in five, though small ones can be far off."}, "notes": ["The gradients are for atoms at rest. Vzz is the tensor's principal value of largest size. A coupling is the size of eQVzz/h, for the isotope's tabulated quadrupole moment Q (Stone, IAEA, INDC(NDS)-0833, 2021). A site's number counts its element's sites in the structure's order."], "caution": "Some of these results are doubtful; see the notes after them.", "values": {"sites": {"Sc1": {"Vzz_1e21_V_per_m2": 0.16, "asymmetry": 0.0, "isotope": "45Sc", "quadrupole_coupling_size_MHz": 0.831, "highest_NQR_line_MHz": 0.178}, "Sc2": {"Vzz_1e21_V_per_m2": -0.63, "asymmetry": 0.5, "isotope": "45Sc", "quadrupole_coupling_size_MHz": 3.34, "highest_NQR_line_MHz": 0.697}, "C": {"Vzz_1e21_V_per_m2": -0.12, "asymmetry": 0.0}, "As": {"Vzz_1e21_V_per_m2": 1.68, "asymmetry": 0.9, "Vzz_axis": "at right angles to c", "isotope": "75As", "quadrupole_coupling_size_MHz": 12.7, "highest_NQR_line_MHz": 7.13}, "S": {"Vzz_1e21_V_per_m2": -1.06, "asymmetry": 0.15, "isotope": "33S", "quadrupole_coupling_size_MHz": 1.78, "highest_NQR_line_MHz": 0.893}}}, "structure": {"cell": {"a": 7.421, "c": 18.419}, "sites": [["Sc", "6c", 0, 0, 0.2504], ["Sc", "18h", 0.1492, 0.8508, 0.0731], ["C", "3a", 0, 0, 0], ["As", "9d", 0.5, 0, 0.5], ["S", "9e", 0.5, 0, 0]], "relaxed_in": "r²SCAN", "starting_structure": "a calculated one from the Alexandria database"}, "ground_state": {"method": "r²SCAN", "program": "dft", "energy_above_hull_meV_per_atom": 70, "magnetic_order": "none"}, "notes_on_the_results": {"notes": ["By Löwdin's projections, As's p orbital along the axis of Vzz holds 1.41 electrons, and the two across it 1.38 each on average. These counts move charge from anions to cations, so they compare only between sites with like neighbours, and to about 0.03 electron. In our tests an imbalance of under 0.2 electron followed the gradient poorly.", "At Sc1, Sc2, C and S, a coarser mesh of k-points may change the gradient by up to a quarter, or by 0.04 × 10²¹ V/m² where it is small.", "Where the asymmetry is near 1, Vzz's sign and axis say little."]}, "run_times": {"this_property": ["r²SCAN single point with electric field gradients, 2 runs (15 atoms): 15 s (7×7×7 k-mesh) and 16 s (9×9×9 k-mesh) on 16 vCPUs.", "r²SCAN single point (15 atoms, 7×7×7 k-mesh): 20 s on 16 vCPUs (Intel Xeon).", "Together these used 14 vCPU-minutes."]}}